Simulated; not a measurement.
{"material": "amorphous Mg₀.₇Ta₀.₃O₁.₄₅ on Ge", "family": "amorphous insulators on silicon, germanium and other cubic channels", "design": {"channel": "Ge", "host": "Mg", "guest": "Ta", "share": 0.3, "nitrogen": 0}, "what": "one cell of amorphous Mg₀.₇Ta₀.₃O₁.₄₅", "formula": "Mg33Ta14O68", "method": "Quenched from the melt with the learned potential PET-MAD, which also gave the vibrations, and relaxed with its cell in r²SCAN (our DFT code). The gap with vibrations is from one snapshot, so its difference from the gap at rest is noisy. A gap is at Γ. It passes over one filled level for every 20 anions, and up to as many empty ones that are spread over fewer than ten atoms. The optical permittivity is from r²SCAN in VASP.", "check_against_measurements": {"summary": "This method failed its check, against internal photoemission from one group on 12 channels and photoemission from seven groups on silicon. Between channels, a change in the insulator's conduction edge over the channel's valence edge was 0.68 eV off (root mean square), where 0.5 was allowed and predicting no change gives 0.70. A change of insulator was 0.69 eV off for electrons, against 0.64, and 0.87 for holes, against 0.92. Without silica, both were about twice as far off as predicting no change. Against internal photoemission, the conduction edges of insulators other than silica lay 0.5 eV too low on silicon, on average, and 0.5 eV too high on germanium. Barriers for holes were 0.7 eV too high on average, and Al₂O₃'s and HfO₂'s on silicon 0.9 to 2.3 eV too high. Nine of the alloy channels weren't compared, SiGe among them. The channel's gap, which the barrier for electrons subtracts, is unchecked, as are the density, the permittivity and the bonds.", "properties": {}}, "caveats": ["By our own rule, a cell is partly crystallised if its cations' strongest Bragg peak is over half a perfect crystal's. Glassy ones have 0.15 to 0.4 of it, and some lie between.", "The hybrid's gaps of these glasses can miss those of real films by about 2 eV either way. Silica's is 9.9 eV against a measured 8.9 (Afanas'ev and Stesmans, 2000)."], "quench_ps": 13.8, "partly_crystallised": false, "density_g_cm3": 5.1, "optical_permittivity_zz": 3.265, "gap_ev": {"r2scan": 4.31, "hse06": 5.377, "dielectric_dependent_pbe0": 6.656, "dielectric_dependent_pbe0_with_vibrations": 6.255}, "cations": {"Mg": {"anions_around": 4.758, "median_bond_angstrom": 2.025}, "Ta": {"anions_around": 5.643, "median_bond_angstrom": 1.969}}, "largest_force_left_ev_angstrom": 0.057, "structure_from_learned_potential": {"lattice_angstrom": [[11.293, 0.0, 0.0], [0.0, 11.293, 0.0], [0.0, 0.0, 11.293]], "sites_fractional": [["O", 0.4447, 0.2707, 0.2606], ["Ta", 0.8055, 0.6156, 0.8615], ["Ta", 0.02, 0.7736, 0.7505], ["O", 0.8472, 0.5173, 0.4607], ["Ta", 0.3161, 0.0255, 0.544], ["O", 0.3241, 0.5545, 0.8833], ["O", 0.7234, 0.2163, 0.9125], ["Mg", 0.6935, 0.1184, 0.0666], ["O", 0.0594, 0.4986, 0.5327], ["O", 0.0822, 0.0355, 0.1182], ["O", 0.9705, 0.711, 0.2054], ["O", 0.3298, 0.395, 0.4563], ["O", 0.9554, 0.9245, 0.6696], ["O", 0.5895, 0.3905, 0.8226], ["O", 0.0976, 0.3281, 0.9244], ["Mg", 0.1413, 0.5442, 0.854], ["Ta", 0.1277, 0.1872, 0.0417], ["O", 0.3287, 0.8948, 0.8896], ["O", 0.5825, 0.1567, 0.7245], ["Ta", 0.0525, 0.2911, 0.7567], ["Mg", 0.74, 0.6585, 0.4471], ["Mg", 0.1849, 0.9268, 0.9986], ["Mg", 0.0459, 0.1824, 0.4496], ["Ta", 0.4764, 0.4719, 0.4995], ["Mg", 0.3451, 0.4124, 0.7883], ["O", 0.1813, 0.8026, 0.1238], ["Mg", 0.5689, 0.9657, 0.7456], ["Mg", 0.6719, 0.8536, 0.2509], ["Mg", 0.9909, 0.4242, 0.0403], ["O", 0.4104, 0.1548, 0.4911], ["O", 0.996, 0.264, 0.1113], ["O", 0.7215, 0.6706, 0.2769], ["O", 0.9124, 0.3616, 0.7216], ["O", 0.8128, 0.0025, 0.9925], ["O", 0.35, 0.8709, 0.4877], ["Mg", 0.8345, 0.6179, 0.1618], ["O", 0.3355, 0.9777, 0.1189], ["O", 0.7653, 0.5261, 0.7178], ["O", 0.4794, 0.0823, 0.9476], ["Ta", 0.0062, 0.4529, 0.3785], ["O", 0.6368, 0.6357, 0.8537], ["Mg", 0.0778, 0.021, 0.7738], ["O", 0.5529, 0.7859, 0.3761], ["O", 0.4377, 0.4727, 0.6588], ["Mg", 0.4246, 0.1473, 0.1214], ["O", 0.747, 0.9845, 0.7352], ["O", 0.5388, 0.5303, 0.1033], ["O", 0.4896, 0.5008, 0.3207], ["Mg", 0.55, 0.6529, 0.2528], ["Mg", 0.7507, 0.3775, 0.4272], ["Mg", 0.597, 0.6819, 0.0097], ["Mg", 0.1858, 0.7145, 0.4615], ["O", 0.0646, 0.8798, 0.872], ["O", 0.2791, 0.5731, 0.1745], ["O", 0.8492, 0.7716, 0.801], ["Mg", 0.3413, 0.0764, 0.8369], ["O", 0.4325, 0.7301, 0.7003], ["Mg", 0.8632, 0.3002, 0.2163], ["Mg", 0.0619, 0.9256, 0.525], ["O", 0.9356, 0.4708, 0.2153], ["O", 0.1801, 0.4171, 0.7326], ["Ta", 0.4876, 0.7676, 0.5246], ["Ta", 0.801, 0.9513, 0.5791], ["O", 0.105, 0.8503, 0.3728], ["O", 0.6031, 0.8656, 0.5956], ["Mg", 0.2972, 0.5228, 0.3333], ["Mg", 0.7579, 0.8622, 0.9195], ["O", 0.5561, 0.7916, 0.1394], ["O", 0.183, 0.0931, 0.9051], ["O", 0.4227, 0.7259, 0.9896], ["O", 0.1744, 0.0125, 0.6301], ["O", 0.704, 0.0696, 0.4964], ["Ta", 0.5477, 0.2358, 0.8658], ["O", 0.7, 0.3697, 0.2571], ["Mg", 0.1893, 0.39, 0.559], ["O", 0.5508, 0.2782, 0.0571], ["Mg", 0.5715, 0.1773, 0.5522], ["O", 0.9046, 0.297, 0.393], ["O", 0.5843, 0.8806, 0.9061], ["Ta", 0.3437, 0.7327, 0.837], ["O", 0.5701, 0.0154, 0.1416], ["O", 0.975, 0.1505, 0.8054], ["O", 0.1274, 0.3356, 0.3728], ["Ta", 0.5506, 0.3805, 0.193], ["O", 0.3809, 0.2553, 0.8349], ["Mg", 0.3056, 0.2362, 0.3644], ["O", 0.7999, 0.1473, 0.1986], ["O", 0.2075, 0.0849, 0.3964], ["Mg", 0.8055, 0.0774, 0.3529], ["O", 0.5871, 0.6103, 0.5378], ["Mg", 0.3791, 0.5663, 0.0431], ["O", 0.1835, 0.708, 0.8006], ["O", 0.8459, 0.4751, 0.9528], ["O", 0.9809, 0.6026, 0.7801], ["O", 0.1251, 0.5866, 0.3341], ["O", 0.1066, 0.2404, 0.606], ["Mg", 0.7691, 0.3678, 0.8319], ["Mg", 0.1891, 0.9544, 0.2523], ["Mg", 0.8215, 0.0925, 0.8478], ["Mg", 0.9348, 0.8169, 0.3359], ["O", 0.4043, 0.0116, 0.685], ["Mg", 0.9037, 0.016, 0.1346], ["O", 0.2594, 0.2245, 0.124], ["O", 0.5962, 0.3517, 0.5028], ["Ta", 0.1226, 0.6564, 0.1609], ["O", 0.0846, 0.5717, 0.022], ["O", 0.8247, 0.8067, 0.4933], ["O", 0.0876, 0.7588, 0.5974], ["Ta", 0.4773, 0.9127, 0.0398], ["Mg", 0.5898, 0.541, 0.7224], ["O", 0.3585, 0.6341, 0.4674], ["O", 0.7765, 0.7012, 0.0146], ["Mg", 0.9165, 0.515, 0.63], ["O", 0.8267, 0.9262, 0.2647], ["O", 0.9295, 0.0384, 0.4778]]}, "structure_after_r2scan": {"lattice_angstrom": [[11.25, -0.021, 0.001], [-0.021, 11.383, 0.074], [0.001, 0.074, 11.246]], "sites_fractional": [["O", 0.4448, 0.2722, 0.2618], ["Ta", 0.8058, 0.6141, 0.8622], ["Ta", 0.0195, 0.7748, 0.7497], ["O", 0.8494, 0.5175, 0.4598], ["Ta", 0.3154, 0.0262, 0.543], ["O", 0.3245, 0.5566, 0.8817], ["O", 0.7237, 0.215, 0.9124], ["Mg", 0.6936, 0.1167, 0.0671], ["O", 0.0607, 0.4958, 0.5344], ["O", 0.0814, 0.0336, 0.1187], ["O", 0.9696, 0.711, 0.2043], ["O", 0.331, 0.3969, 0.4579], ["O", 0.9541, 0.9243, 0.6689], ["O", 0.5895, 0.3897, 0.8232], ["O", 0.0972, 0.3243, 0.9254], ["Mg", 0.1417, 0.5473, 0.8503], ["Ta", 0.1286, 0.1855, 0.0428], ["O", 0.3289, 0.8958, 0.8905], ["O", 0.583, 0.1556, 0.7253], ["Ta", 0.0528, 0.2893, 0.7577], ["Mg", 0.7429, 0.6584, 0.4499], ["Mg", 0.1835, 0.926, 0.9987], ["Mg", 0.0462, 0.1829, 0.4515], ["Ta", 0.4788, 0.472, 0.5001], ["Mg", 0.3452, 0.4134, 0.7906], ["O", 0.1821, 0.7974, 0.1194], ["Mg", 0.5677, 0.9629, 0.7419], ["Mg", 0.6684, 0.8595, 0.2496], ["Mg", 0.9932, 0.4233, 0.0406], ["O", 0.4094, 0.1567, 0.4917], ["O", 0.0017, 0.2645, 0.1171], ["O", 0.7221, 0.6716, 0.2798], ["O", 0.9131, 0.3608, 0.7208], ["O", 0.8106, 0.0005, 0.9922], ["O", 0.3505, 0.8736, 0.4873], ["Mg", 0.8334, 0.6173, 0.1647], ["O", 0.3353, 0.9747, 0.1212], ["O", 0.7654, 0.5259, 0.7182], ["O", 0.4793, 0.0828, 0.9515], ["Ta", 0.0078, 0.4527, 0.3799], ["O", 0.6364, 0.6359, 0.8526], ["Mg", 0.0763, 0.021, 0.7722], ["O", 0.5501, 0.7897, 0.3729], ["O", 0.4376, 0.4734, 0.6594], ["Mg", 0.4271, 0.1455, 0.1238], ["O", 0.7457, 0.9822, 0.7354], ["O", 0.5382, 0.5298, 0.1016], ["O", 0.4909, 0.501, 0.3209], ["Mg", 0.5515, 0.6537, 0.2548], ["Mg", 0.7519, 0.379, 0.427], ["Mg", 0.5962, 0.6814, 0.0085], ["Mg", 0.185, 0.7164, 0.4599], ["O", 0.0641, 0.8799, 0.8711], ["O", 0.2762, 0.5693, 0.1743], ["O", 0.8486, 0.77, 0.8006], ["Mg", 0.3418, 0.0766, 0.8377], ["O", 0.4327, 0.7335, 0.6998], ["Mg", 0.8648, 0.3005, 0.217], ["Mg", 0.0594, 0.9253, 0.523], ["O", 0.9389, 0.4718, 0.2146], ["O", 0.1795, 0.4172, 0.735], ["Ta", 0.4866, 0.7675, 0.5219], ["Ta", 0.7979, 0.9502, 0.5781], ["O", 0.104, 0.8521, 0.3708], ["O", 0.6047, 0.8643, 0.5929], ["Mg", 0.2978, 0.5257, 0.3356], ["Mg", 0.7575, 0.8614, 0.9172], ["O", 0.557, 0.7899, 0.1379], ["O", 0.1818, 0.0933, 0.9042], ["O", 0.4213, 0.7257, 0.9903], ["O", 0.1727, 0.0108, 0.6281], ["O", 0.7018, 0.0693, 0.4955], ["Ta", 0.5478, 0.2353, 0.8652], ["O", 0.7015, 0.3711, 0.2562], ["Mg", 0.1915, 0.3901, 0.5616], ["O", 0.5517, 0.2774, 0.0579], ["Mg", 0.5712, 0.1778, 0.5522], ["O", 0.9053, 0.2988, 0.3945], ["O", 0.5827, 0.8812, 0.906], ["Ta", 0.3435, 0.7351, 0.8371], ["O", 0.5721, 0.0111, 0.1452], ["O", 0.9734, 0.1488, 0.8049], ["O", 0.1291, 0.336, 0.3742], ["Ta", 0.551, 0.3808, 0.1918], ["O", 0.3807, 0.2551, 0.8342], ["Mg", 0.3044, 0.2394, 0.3659], ["O", 0.8014, 0.1485, 0.197], ["O", 0.207, 0.0861, 0.3956], ["Mg", 0.8044, 0.0772, 0.3522], ["O", 0.5868, 0.6118, 0.5358], ["Mg", 0.3774, 0.5668, 0.043], ["O", 0.1834, 0.711, 0.7994], ["O", 0.8465, 0.4727, 0.9527], ["O", 0.9812, 0.6033, 0.7796], ["O", 0.1243, 0.5891, 0.3358], ["O", 0.1101, 0.2399, 0.6078], ["Mg", 0.7697, 0.3678, 0.8325], ["Mg", 0.1908, 0.9575, 0.2538], ["Mg", 0.8189, 0.0916, 0.8466], ["Mg", 0.9333, 0.8157, 0.3339], ["O", 0.4034, 0.0125, 0.6851], ["Mg", 0.9027, 0.0153, 0.1341], ["O", 0.2625, 0.2203, 0.1229], ["O", 0.5983, 0.3531, 0.5061], ["Ta", 0.1207, 0.6541, 0.1588], ["O", 0.0842, 0.5714, 0.0188], ["O", 0.8256, 0.8073, 0.4937], ["O", 0.0843, 0.7585, 0.5954], ["Ta", 0.477, 0.9116, 0.0408], ["Mg", 0.5897, 0.5405, 0.7235], ["O", 0.3587, 0.6373, 0.4659], ["O", 0.7762, 0.6984, 0.0146], ["Mg", 0.9179, 0.515, 0.6313], ["O", 0.8258, 0.9275, 0.2656], ["O", 0.9284, 0.0403, 0.4778]]}, "run_times": ["r²SCAN and HSE06 on the channel's crystal in our DFT code (8 atoms): 44 s on 16 vCPUs (Intel Xeon).", "melt, quench and vibrations of the glass with PET-MAD, 6 runs (115 atoms): 2,219 to 2,625 s each on 4 vCPUs (AMD EPYC).", "r²SCAN relaxation of the glass in our DFT code, 6 runs (115 atoms): 159 to 523 s each on 16 vCPUs (AMD EPYC).", "levels of the glass in our DFT code, once with HSE06 and twice with dielectric-dependent PBE0, 6 runs (115 atoms): 299 to 588 s each on 16 vCPUs (AMD EPYC).", "melt and quench of the insulator on the channel with PET-MAD, 10 runs (251 atoms): 782 to 1,534 s each on 16 vCPUs (AMD EPYC, Intel Xeon).", "r²SCAN relaxation of the stack in our DFT code, 10 runs (251 atoms): 276 to 658 s each on 16 vCPUs (AMD EPYC, Intel Xeon)."]}